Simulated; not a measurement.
{"material": "YRh on InGaAs₂(001)", "family": "metallic compounds on III–V and II–VI semiconductors", "design": {"semiconductor": "InGaAs2", "face": "(001)", "contact": "YRh"}, "name": "YRh on InGaAs₂(001)", "semiconductor": "InGaAs2", "semiconductor_face": "(001)", "contact": "YRh", "contact_structure": "relaxed from COD 2310893", "contact_space_group": "Pm-3m", "spin": "none, so any magnetic order is left out", "terminating_element": null, "segregated_element": null, "method": "Periodic cells of alternating semiconductor and contact, each with two interfaces and its own orientation of the contact, which takes the strain. The learned potential PET-MAD chose each cell's endings and arrangement. Our DFT code then relaxed all but the semiconductor's middle in r²SCAN (PAW, 480 eV). A barrier joins r²SCAN's Fermi level to the bulk's HSE06 band edges through the electrostatic potential in that middle, with spin–orbit coupling in the valence edge. It and the interface energy are means of the cell's two interfaces. The interface energy is against the bulk semiconductor and the strained contact, whose strain energy is the learned potential's, at the chemical potentials given, which are in the middle of any range that is left free, and against the pure element for any added atoms. That with no reservoir has each cell at the potentials that favour it least, of those that the two crystals allow with the difference between the two mixed elements held as given. A relaxation has settled once its forces are under 0.12 eV/Å and the next step promises under 0.03 eV, or once they are under 0.35 eV/Å and two steps have gained under 0.03 eV.", "check_against_measurements": {"summary": "This method failed its comparison with measurements on such contacts. Against 47 published barriers of cleanly laid contacts on III–V crystals, nearly all pure metals and two on an antimony-covered face, it was 0.30 eV off (root mean square), and 0.19 eV too low on average. The difference between two contacts on one crystal was 0.22 eV off, which is worse than the 0.17 eV of predicting none, though the difference between two semiconductors under one metal did beat that. These compounds, the ordered alloys and interface energies are unchecked. So these values are this method's, and aren't known to be a real contact's.", "properties": {}}, "notes": ["arsenic's chemical potential is against its layers as r²SCAN relaxed them, which lie much further apart than in grey arsenic", "every interface is clean and at 0 K; the search lets the outer 3 to 4 Å of each crystal mix, which for a reactive metal can take up most or all of the contact, as that may be only 11 Å thick", "the search is short and can miss the lowest arrangement, and the barriers have no image lowering or band bending", "the k-mesh is shifted to leave out the zone's centre, so states at a band's very edge aren't sampled; a negative barrier means that the Fermi level lies in the band, and its size is rough", "VASP supplied the band edges' small steps from the k-mesh to the true extrema, and the spin–orbit shift", "the two mixed elements' chemical potentials differ as the energies of formation of InAs and GaAs do, or as nearly as the contact allows", "InGaAs₂ is an ordered crystal, which stands for the alloy with equal parts"], "caution": "Some of these results are doubtful; see the notes after them.", "electron_barrier_eV": -0.33, "hole_barrier_eV": 0.85, "hse06_band_gap_eV": 0.52, "interface_energy_J_per_m2": -0.37, "interface_energy_with_no_reservoir_J_per_m2": 0.28, "values_are": "means over the cells", "cells_without_a_result": 0, "barrier_standard_error_eV": 0.07, "barrier_standard_error_is": "from the 0.14 eV by which such a contact's cells usually scatter", "chemical_potentials_against_the_elements_eV": {"In": -0.36, "Ga": -0.49, "As": -0.36, "Y": -0.89, "Rh": -0.89}, "cells": [{"contact_face": "(110)", "contact_strains_percent": [5.3, -0.7], "area_angstrom2": 103.5, "formula": "As54Ga24In24Rh28Y38", "electron_barrier_eV": -0.36, "hole_barrier_eV": 0.88, "interface_energy_J_per_m2": -0.48, "rough_electron_barriers_at_the_semiconductors_upper_and_lower_faces_from_the_field_in_its_middle_eV": [-0.45, -0.28], "k_mesh": [4, 2, 1], "largest_force_eV_per_angstrom": 0.048, "relaxation_settled": true, "thickest_mixed_layer_angstrom": 5.0, "contact_atoms": 66, "contact_atoms_over_3.6_angstrom_from_the_semiconductors": 25, "structure_from_the_learned_potential": {"lattice_angstrom": [[4.154, 4.154, 0.0], [-12.462, 12.462, 0.0], [4.813, -6.307, 37.816]], "species": ["Rh", "Y", "Rh", "Rh", "Rh", "Rh", "Y", "Y", "Y", "Y", "Y", "Rh", "As", "As", "Rh", "Y", "As", "In", "Y", "Y", "Y", "Rh", "As", "As", "Y", "In", "As", "In", "In", "In", "In", "Y", "Y", "Y", "As", "As", "As", "As", "As", "As", "Ga", "Ga", "Ga", "Ga", "Ga", "Ga", "As", "As", "As", "As", "As", "As", "In", "In", "In", "In", "In", "In", "As", "As", "As", "As", "As", "As", "Ga", "Ga", "Ga", "Ga", "Ga", "Ga", "As", "As", "As", "As", "As", "As", "In", "In", "In", "In", "In", "In", "As", "As", "As", "As", "As", "As", "Ga", "Ga", "Ga", "Ga", "Ga", "Ga", "As", "As", "As", "As", "As", "As", "In", "In", "In", "In", "In", "In", "As", "As", "As", "As", "As", "As", "Ga", "Y", "Y", "Ga", "Ga", "Ga", "As", "Ga", "Rh", "Y", "As", "Y", "Y", "Y", "As", "Rh", "As", "As", "As", "Ga", "Y", "Y", "Y", "Rh", "Y", "Y", "Y", "Rh", "Rh", "Rh", "Rh", "Rh", "Rh", "Rh", "Rh", "Rh", "Rh", "Rh", "Y", "Y", "Y", "Y", "Y", "Y", "Rh", "Rh", "Rh", "Rh", "Rh", "Rh", "Y", "Y", "Y", "Y", "Y", "Y"], "cartesian_positions_angstrom": [[-1.212, 3.812, -15.941], [-5.489, 12.212, -15.634], [-4.14, 9.561, -15.679], [-11.077, 10.843, -15.586], [2.098, 3.193, -15.603], [-7.599, 10.16, -15.614], [0.78, 5.805, -15.722], [-2.761, 6.748, -15.627], [0.108, 1.204, -15.498], [-8.992, 12.88, -15.262], [-6.229, 7.555, -15.299], [-5.332, 4.941, -15.377], [-3.201, 4.197, -14.462], [2.139, 4.528, -13.438], [1.82, 2.173, -12.789], [-0.714, 3.864, -13.206], [-1.796, 7.881, -13.191], [-6.474, 12.463, -12.825], [-7.661, 15.439, -12.944], [-4.102, 9.679, -12.936], [-8.058, 9.909, -12.89], [0.32, 6.597, -12.764], [-9.182, 12.692, -12.331], [-6.291, 7.688, -12.345], [-4.12, 5.81, -12.206], [-0.244, 1.394, -11.374], [-1.069, 5.7, -10.877], [-6.095, 11.008, -10.258], [-2.582, 3.334, -10.544], [-6.253, 13.806, -10.227], [-2.651, 8.009, -10.205], [1.65, 3.861, -10.319], [-10.292, 12.709, -9.703], [-5.805, 7.913, -9.504], [-4.656, 5.206, -9.431], [-8.401, 14.729, -8.873], [-3.994, 10.579, -8.691], [-8.289, 10.478, -8.738], [0.046, 1.984, -8.65], [0.198, 5.872, -8.705], [-8.338, 8.401, -7.24], [-8.232, 12.603, -7.326], [-4.195, 3.913, -7.408], [-3.892, 8.299, -7.43], [-0.002, 0.001, -7.194], [-0.033, 3.943, -7.185], [-6.243, 12.498, -5.923], [-10.336, 12.462, -5.941], [-1.991, 8.291, -5.918], [-6.148, 8.316, -6.012], [2.072, 4.14, -5.893], [-2.15, 4.134, -5.976], [-6.231, 10.385, -4.323], [-10.385, 10.385, -4.323], [-2.077, 6.231, -4.323], [-6.231, 6.231, -4.323], [2.077, 2.077, -4.323], [-2.077, 2.077, -4.323], [-4.154, 10.385, -2.726], [-8.308, 10.385, -2.726], [0.0, 6.231, -2.726], [-4.154, 6.231, -2.726], [-8.308, 14.54, -2.726], [0.0, 2.077, -2.726], [-8.308, 8.308, -1.363], [-8.308, 12.462, -1.363], [-4.154, 4.154, -1.363], [-4.154, 8.308, -1.363], [0.0, 0.0, -1.363], [0.0, 4.154, -1.363], [-6.231, 12.462, 0.0], [-10.385, 12.462, 0.0], [-2.077, 8.308, 0.0], [-6.231, 8.308, 0.0], [2.077, 4.154, 0.0], [-2.077, 4.154, 0.0], [-6.231, 10.385, 1.597], [-10.385, 10.385, 1.597], [-2.077, 6.231, 1.597], [-6.231, 6.231, 1.597], [2.077, 2.077, 1.597], [-2.077, 2.077, 1.597], [-4.154, 10.385, 3.195], [-8.308, 10.385, 3.195], [0.0, 6.231, 3.195], [-4.154, 6.231, 3.195], [-8.308, 14.54, 3.195], [0.0, 2.077, 3.195], [-8.308, 8.308, 4.557], [-8.308, 12.462, 4.557], [-4.154, 4.154, 4.557], [-4.154, 8.308, 4.557], [0.0, 0.0, 4.557], [0.0, 4.154, 4.557], [-6.217, 12.456, 6.039], [-10.415, 12.44, 5.814], [-2.064, 8.426, 6.002], [-6.194, 8.231, 5.977], [2.077, 4.052, 5.885], [-2.093, 4.189, 5.976], [1.914, 6.116, 7.376], [-6.39, 14.654, 7.52], [1.869, 1.974, 7.461], [-6.013, 10.28, 7.544], [-2.039, 6.349, 7.54], [-6.126, 6.279, 7.784], [-0.172, 1.812, 9.144], [-8.588, 14.139, 9.221], [-3.997, 6.244, 9.423], [-4.097, 10.593, 9.42], [0.005, 6.015, 9.232], [-7.881, 10.106, 9.433], [-9.604, 11.879, 9.62], [-2.234, 3.928, 10.02], [-6.227, 12.586, 10.216], [-3.931, 8.471, 10.594], [0.807, 3.827, 10.38], [3.452, 3.835, 10.546], [-10.494, 10.901, 11.7], [-7.936, 9.954, 11.964], [-0.835, 3.78, 12.319], [-9.192, 13.535, 12.352], [-2.241, 8.725, 12.464], [-3.898, 6.192, 12.559], [-3.989, 11.066, 12.584], [1.899, 4.989, 12.822], [-3.224, 3.486, 12.814], [-8.043, 16.24, 12.899], [-5.693, 8.42, 12.716], [0.626, 2.027, 13.172], [-6.801, 11.981, 13.096], [-0.919, 5.946, 13.41], [-6.449, 14.71, 14.826], [-7.18, 9.645, 14.971], [-1.126, 3.448, 15.217], [-5.892, 6.833, 15.017], [-3.804, 8.852, 15.078], [-0.462, 8.333, 15.276], [2.54, 2.774, 15.292], [-5.119, 11.766, 15.092], [-8.387, 12.544, 15.107], [0.832, 5.595, 15.396], [-2.509, 6.215, 15.331], [0.338, 0.781, 15.37], [-8.957, 10.068, 17.334], [-5.502, 9.366, 17.373], [-8.186, 14.894, 17.467], [-2.871, 3.836, 17.579], [0.648, 3.122, 17.551], [-2.151, 8.697, 17.56], [-6.842, 12.178, 17.395], [-3.429, 11.392, 17.419], [-10.325, 12.787, 17.528], [-0.773, 5.904, 17.662], [2.739, 5.217, 17.586], [-4.224, 6.626, 17.594], [-5.109, 11.757, 19.826], [-5.868, 6.948, 19.978], [-8.628, 12.404, 19.802], [1.03, 5.563, 19.934], [0.278, 0.72, 19.969], [-2.503, 6.294, 19.982], [-7.195, 9.657, 19.66], [-3.812, 9.027, 19.948], [-6.634, 14.54, 19.872], [-1.089, 3.456, 19.894], [2.388, 2.833, 19.864], [-0.387, 8.402, 19.941]]}, "structure_relaxed_in_r2scan": {"lattice_angstrom": [[4.154, 4.154, 0.0], [-12.462, 12.462, 0.0], [4.804, -6.28, 37.883]], "species": ["Rh", "Y", "Rh", "Rh", "Rh", "Rh", "Y", "Y", "Y", "Y", "Y", "Rh", "As", "As", "Rh", "Y", "As", "In", "Y", "Y", "Y", "Rh", "As", "As", "Y", "In", "As", "In", "In", "In", "In", "Y", "Y", "Y", "As", "As", "As", "As", "As", "As", "Ga", "Ga", "Ga", "Ga", "Ga", "Ga", "As", "As", "As", "As", "As", "As", "In", "In", "In", "In", "In", "In", "As", "As", "As", "As", "As", "As", "Ga", "Ga", "Ga", "Ga", "Ga", "Ga", "As", "As", "As", "As", "As", "As", "In", "In", "In", "In", "In", "In", "As", "As", "As", "As", "As", "As", "Ga", "Ga", "Ga", "Ga", "Ga", "Ga", "As", "As", "As", "As", "As", "As", "In", "In", "In", "In", "In", "In", "As", "As", "As", "As", "As", "As", "Ga", "Y", "Y", "Ga", "Ga", "Ga", "As", "Ga", "Rh", "Y", "As", "Y", "Y", "Y", "As", "Rh", "As", "As", "As", "Ga", "Y", "Y", "Y", "Rh", "Y", "Y", "Y", "Rh", "Rh", "Rh", "Rh", "Rh", "Rh", "Rh", "Rh", "Rh", "Rh", "Rh", "Y", "Y", "Y", "Y", "Y", "Y", "Rh", "Rh", "Rh", "Rh", "Rh", "Rh", "Y", "Y", "Y", "Y", "Y", "Y"], "cartesian_positions_angstrom": [[-1.222, 3.754, -15.962], [-5.446, 12.15, -15.673], [-4.111, 9.555, -15.682], [-10.995, 10.798, -15.524], [2.063, 3.144, -15.624], [-7.564, 10.13, -15.659], [0.774, 5.765, -15.766], [-2.714, 6.747, -15.67], [0.104, 1.161, -15.557], [-8.962, 12.881, -15.267], [-6.186, 7.53, -15.322], [-5.348, 4.926, -15.402], [-3.199, 4.207, -14.521], [2.111, 4.504, -13.489], [1.784, 2.182, -12.64], [-0.716, 3.793, -13.223], [-1.887, 7.928, -13.198], [-6.462, 12.578, -12.899], [-7.766, 15.519, -12.916], [-4.116, 9.714, -12.915], [-8.001, 9.931, -12.969], [0.19, 6.639, -12.896], [-9.157, 12.717, -12.362], [-6.261, 7.671, -12.404], [-4.094, 5.781, -12.24], [-0.321, 1.406, -11.263], [-1.033, 5.645, -10.921], [-6.121, 11.021, -10.29], [-2.633, 3.256, -10.666], [-6.28, 13.85, -10.285], [-2.675, 7.94, -10.14], [1.6, 3.796, -10.282], [-10.251, 12.735, -9.761], [-5.833, 7.878, -9.549], [-4.652, 5.224, -9.458], [-8.39, 14.691, -8.8], [-4.021, 10.608, -8.669], [-8.307, 10.508, -8.717], [0.066, 1.938, -8.57], [0.217, 5.9, -8.693], [-8.318, 8.434, -7.234], [-8.268, 12.602, -7.286], [-4.208, 3.938, -7.429], [-3.913, 8.312, -7.443], [0.001, -0.043, -7.161], [-0.01, 3.953, -7.196], [-6.243, 12.492, -5.91], [-10.36, 12.454, -5.889], [-1.998, 8.302, -5.915], [-6.135, 8.328, -5.978], [2.064, 4.142, -5.866], [-2.144, 4.138, -5.985], [-6.231, 10.385, -4.323], [-10.385, 10.385, -4.323], [-2.077, 6.231, -4.323], [-6.231, 6.231, -4.323], [2.077, 2.077, -4.323], [-2.077, 2.077, -4.323], [-4.154, 10.385, -2.726], [-8.308, 10.385, -2.726], [0.0, 6.231, -2.726], [-4.154, 6.231, -2.726], [-8.308, 14.54, -2.726], [0.0, 2.077, -2.726], [-8.308, 8.308, -1.363], [-8.308, 12.462, -1.363], [-4.154, 4.154, -1.363], [-4.154, 8.308, -1.363], [0.0, 0.0, -1.363], [0.0, 4.154, -1.363], [-6.231, 12.462, 0.0], [-10.385, 12.462, 0.0], [-2.077, 8.308, 0.0], [-6.231, 8.308, 0.0], [2.077, 4.154, 0.0], [-2.077, 4.154, 0.0], [-6.231, 10.385, 1.597], [-10.385, 10.385, 1.597], [-2.077, 6.231, 1.597], [-6.231, 6.231, 1.597], [2.077, 2.077, 1.597], [-2.077, 2.077, 1.597], [-4.154, 10.385, 3.195], [-8.308, 10.385, 3.195], [0.0, 6.231, 3.195], [-4.154, 6.231, 3.195], [-8.308, 14.54, 3.195], [0.0, 2.077, 3.195], [-8.308, 8.308, 4.557], [-8.308, 12.462, 4.557], [-4.154, 4.154, 4.557], [-4.154, 8.308, 4.557], [0.0, 0.0, 4.557], [0.0, 4.154, 4.557], [-6.227, 12.464, 6.004], [-10.421, 12.441, 5.795], [-2.068, 8.424, 5.974], [-6.2, 8.252, 5.962], [2.081, 4.046, 5.875], [-2.088, 4.185, 5.954], [1.97, 6.115, 7.382], [-6.438, 14.649, 7.509], [1.904, 1.958, 7.472], [-6.05, 10.303, 7.558], [-2.035, 6.348, 7.529], [-6.128, 6.282, 7.761], [-0.138, 1.855, 9.142], [-8.58, 14.101, 9.219], [-4.005, 6.257, 9.378], [-4.087, 10.611, 9.37], [0.024, 6.064, 9.172], [-7.797, 10.114, 9.546], [-9.598, 11.799, 9.575], [-2.239, 3.94, 10.023], [-6.18, 12.597, 10.228], [-3.994, 8.481, 10.549], [0.825, 3.928, 10.346], [3.47, 3.876, 10.533], [-10.444, 10.923, 11.728], [-7.886, 9.884, 12.029], [-0.779, 3.798, 12.272], [-9.139, 13.602, 12.302], [-2.272, 8.6, 12.405], [-3.955, 6.156, 12.512], [-3.979, 10.976, 12.617], [1.906, 5.034, 12.869], [-3.196, 3.509, 12.782], [-8.047, 16.226, 12.859], [-5.711, 8.405, 12.683], [0.651, 2.013, 13.123], [-6.813, 11.933, 13.082], [-0.985, 6.006, 13.281], [-6.408, 14.74, 14.847], [-7.13, 9.643, 15.009], [-1.098, 3.475, 15.19], [-5.902, 6.823, 14.999], [-3.755, 8.791, 15.092], [-0.387, 8.337, 15.286], [2.549, 2.734, 15.266], [-5.109, 11.825, 15.084], [-8.291, 12.601, 15.088], [0.816, 5.574, 15.393], [-2.408, 6.246, 15.363], [0.318, 0.782, 15.341], [-8.93, 10.102, 17.355], [-5.466, 9.351, 17.407], [-8.19, 14.904, 17.479], [-2.848, 3.84, 17.602], [0.666, 3.115, 17.554], [-2.127, 8.674, 17.588], [-6.817, 12.21, 17.411], [-3.413, 11.361, 17.446], [-10.325, 12.791, 17.556], [-0.754, 5.899, 17.689], [2.748, 5.209, 17.572], [-4.207, 6.614, 17.638], [-5.106, 11.76, 19.833], [-5.859, 6.948, 20.019], [-8.614, 12.412, 19.814], [1.047, 5.554, 19.944], [0.315, 0.726, 19.965], [-2.481, 6.275, 20.015], [-7.187, 9.66, 19.669], [-3.786, 9.0, 20.023], [-6.627, 14.546, 19.915], [-1.07, 3.426, 19.922], [2.411, 2.853, 19.891], [-0.381, 8.398, 19.998]]}}, {"contact_face": "(110)", "contact_strains_percent": [5.3, -0.7], "area_angstrom2": 103.5, "formula": "As55Ga24In24Rh32Y35", "electron_barrier_eV": -0.37, "hole_barrier_eV": 0.89, "interface_energy_J_per_m2": -0.39, "rough_electron_barriers_at_the_semiconductors_upper_and_lower_faces_from_the_field_in_its_middle_eV": [-0.49, -0.25], "k_mesh": [4, 2, 1], "largest_force_eV_per_angstrom": 0.07, "relaxation_settled": true, "thickest_mixed_layer_angstrom": 4.2, "contact_atoms": 67, "contact_atoms_over_3.6_angstrom_from_the_semiconductors": 23, "structure_from_the_learned_potential": {"lattice_angstrom": [[8.308, 0.0, 0.0], [0.0, 12.462, 0.0], [-2.638, -2.0, 37.924]], "species": ["Rh", "Rh", "Rh", "Y", "Y", "Rh", "Rh", "Rh", "Y", "Y", "Y", "Y", "As", "As", "As", "Y", "As", "Rh", "Y", "Y", "Rh", "Rh", "Rh", "As", "Rh", "As", "Y", "In", "Y", "In", "In", "In", "In", "Y", "As", "As", "As", "As", "As", "As", "Ga", "Ga", "Ga", "Ga", "Ga", "Ga", "In", "As", "As", "As", "As", "As", "As", "In", "In", "In", "In", "In", "In", "As", "As", "As", "As", "As", "As", "Ga", "Ga", "Ga", "Ga", "Ga", "Ga", "As", "As", "As", "As", "As", "As", "In", "In", "In", "In", "In", "In", "As", "As", "As", "As", "As", "As", "Ga", "Ga", "Ga", "Ga", "Ga", "Ga", "As", "As", "As", "As", "As", "As", "In", "In", "In", "In", "In", "In", "As", "As", "As", "As", "As", "As", "Ga", "Ga", "Ga", "Ga", "Ga", "Ga", "Y", "Y", "Y", "As", "Y", "Rh", "Y", "As", "Rh", "Rh", "As", "Rh", "As", "As", "As", "As", "Y", "Y", "Y", "Y", "Y", "Y", "Rh", "Rh", "Rh", "Rh", "Rh", "Y", "Rh", "Y", "Rh", "Y", "Rh", "Y", "Rh", "Y", "Rh", "Y", "Rh", "Y", "Rh", "Y", "Rh", "Y", "Rh", "Y", "Rh", "Y", "Rh", "Y", "Rh"], "cartesian_positions_angstrom": [[7.433, 11.139, -15.8], [4.486, 7.143, -15.642], [1.941, 2.817, -15.768], [4.689, 3.867, -15.729], [7.416, 8.16, -15.637], [4.601, 0.799, -15.575], [1.885, 9.085, -15.545], [7.676, 4.74, -15.633], [1.854, 5.922, -15.464], [7.408, 1.641, -15.516], [1.869, 12.093, -15.348], [4.636, 10.201, -15.293], [6.077, 5.956, -14.198], [0.626, 3.563, -13.794], [0.835, 8.407, -13.32], [3.184, 2.177, -13.316], [5.768, 0.976, -13.094], [6.436, 3.513, -13.346], [3.562, 7.537, -13.017], [7.68, 10.974, -13.057], [2.482, 10.25, -12.884], [6.593, 8.066, -12.858], [8.208, 1.482, -12.663], [5.033, 9.942, -12.364], [2.15, 4.695, -12.289], [1.758, 12.501, -12.092], [8.069, 5.849, -12.001], [4.682, 4.76, -11.906], [4.23, 12.135, -10.844], [6.517, 2.534, -10.622], [1.926, 2.755, -10.399], [2.381, 6.474, -10.229], [2.11, 9.449, -10.289], [6.154, 8.7, -10.012], [4.216, 2.027, -8.952], [4.05, 6.288, -8.255], [8.387, 6.326, -8.73], [8.223, 10.369, -8.979], [4.193, 10.319, -8.645], [0.021, 2.131, -8.706], [0.038, -0.051, -7.427], [8.318, 4.152, -7.299], [8.308, 8.462, -7.366], [4.184, 12.468, -7.327], [4.169, 3.99, -7.244], [4.134, 8.43, -7.045], [6.076, 5.42, -9.567], [6.281, -0.003, -5.986], [6.253, 4.136, -5.924], [6.289, 8.327, -5.897], [2.087, 12.46, -5.983], [2.076, 4.129, -5.929], [1.988, 8.33, -5.892], [6.231, 10.385, -4.323], [6.231, 2.077, -4.323], [6.231, 6.231, -4.323], [2.077, 10.385, -4.323], [2.077, 2.077, -4.323], [2.077, 6.231, -4.323], [0.0, 10.385, -2.726], [8.308, 2.077, -2.726], [8.308, 6.231, -2.726], [4.154, 10.385, -2.726], [4.154, 2.077, -2.726], [4.154, 6.231, -2.726], [0.0, 0.0, -1.363], [8.308, 4.154, -1.363], [8.308, 8.308, -1.363], [4.154, 12.462, -1.363], [4.154, 4.154, -1.363], [4.154, 8.308, -1.363], [6.231, 0.0, 0.0], [6.231, 4.154, 0.0], [6.231, 8.308, 0.0], [2.077, 12.462, 0.0], [2.077, 4.154, 0.0], [2.077, 8.308, 0.0], [6.231, 10.385, 1.597], [6.231, 2.077, 1.597], [6.231, 6.231, 1.597], [2.077, 10.385, 1.597], [2.077, 2.077, 1.597], [2.077, 6.231, 1.597], [0.0, 10.385, 3.195], [8.308, 2.077, 3.195], [8.308, 6.231, 3.195], [4.154, 10.385, 3.195], [4.154, 2.077, 3.195], [4.154, 6.231, 3.195], [0.0, 0.0, 4.557], [8.308, 4.154, 4.557], [8.308, 8.308, 4.557], [4.154, 12.462, 4.557], [4.154, 4.154, 4.557], [4.154, 8.308, 4.557], [6.249, -0.041, 5.965], [6.238, 4.205, 5.965], [6.252, 8.382, 5.94], [2.056, 12.379, 5.918], [2.077, 4.161, 5.923], [2.06, 8.26, 5.963], [2.073, 2.029, 7.392], [6.186, 2.082, 7.469], [6.346, 6.332, 7.52], [2.116, 6.178, 7.572], [2.029, 10.333, 7.561], [6.377, 10.391, 7.641], [4.16, 10.464, 9.091], [4.248, 6.33, 9.109], [0.028, 2.021, 9.134], [4.066, 2.049, 9.172], [0.044, 6.192, 9.254], [0.082, 10.257, 9.44], [3.694, 8.451, 10.362], [7.485, 4.064, 10.362], [3.248, 12.317, 10.396], [4.882, 4.35, 10.406], [0.581, 0.024, 10.624], [1.171, 8.188, 10.681], [6.098, 1.652, 11.31], [2.057, 2.932, 11.336], [7.1, 6.493, 11.946], [5.277, 8.698, 12.321], [7.223, 10.702, 12.364], [2.328, 12.481, 12.668], [3.629, 6.554, 12.871], [1.296, 5.212, 12.77], [4.945, 3.913, 12.775], [7.743, 3.695, 12.887], [0.12, 1.338, 13.056], [0.974, 7.727, 13.069], [4.86, 12.066, 13.167], [1.404, 10.115, 13.28], [3.781, 1.907, 13.342], [6.05, 5.154, 14.554], [3.52, 10.133, 15.05], [6.209, 1.903, 15.057], [6.218, 8.203, 15.137], [3.252, 3.979, 15.295], [0.488, 6.008, 15.337], [0.63, 12.143, 15.326], [6.156, 11.238, 15.279], [0.643, 2.733, 15.36], [0.58, 9.106, 15.451], [3.301, 0.772, 15.456], [3.248, 7.11, 15.502], [2.006, 8.119, 17.68], [4.796, 9.109, 17.536], [2.002, 1.824, 17.706], [4.729, 2.844, 17.575], [7.527, 10.162, 17.677], [2.071, 11.144, 17.572], [4.815, 6.034, 17.574], [7.523, 7.145, 17.63], [7.513, 3.876, 17.574], [1.967, 4.948, 17.634], [4.807, 12.216, 17.597], [7.525, 0.847, 17.545], [0.571, 6.057, 19.973], [3.351, 7.063, 20.008], [0.634, 12.155, 19.943], [3.441, 0.754, 20.02], [6.194, 8.12, 19.956], [0.632, 9.146, 20.147], [3.401, 3.994, 19.958], [6.156, 4.95, 20.004], [6.175, 1.824, 19.897], [0.578, 2.952, 20.0], [3.376, 10.15, 19.966], [6.197, 11.185, 20.042]]}, "structure_relaxed_in_r2scan": {"lattice_angstrom": [[8.308, 0.0, 0.0], [0.0, 12.462, 0.0], [-2.628, -1.982, 37.978]], "species": ["Rh", "Rh", "Rh", "Y", "Y", "Rh", "Rh", "Rh", "Y", "Y", "Y", "Y", "As", "As", "As", "Y", "As", "Rh", "Y", "Y", "Rh", "Rh", "Rh", "As", "Rh", "As", "Y", "In", "Y", "In", "In", "In", "In", "Y", "As", "As", "As", "As", "As", "As", "Ga", "Ga", "Ga", "Ga", "Ga", "Ga", "In", "As", "As", "As", "As", "As", "As", "In", "In", "In", "In", "In", "In", "As", "As", "As", "As", "As", "As", "Ga", "Ga", "Ga", "Ga", "Ga", "Ga", "As", "As", "As", "As", "As", "As", "In", "In", "In", "In", "In", "In", "As", "As", "As", "As", "As", "As", "Ga", "Ga", "Ga", "Ga", "Ga", "Ga", "As", "As", "As", "As", "As", "As", "In", "In", "In", "In", "In", "In", "As", "As", "As", "As", "As", "As", "Ga", "Ga", "Ga", "Ga", "Ga", "Ga", "Y", "Y", "Y", "As", "Y", "Rh", "Y", "As", "Rh", "Rh", "As", "Rh", "As", "As", "As", "As", "Y", "Y", "Y", "Y", "Y", "Y", "Rh", "Rh", "Rh", "Rh", "Rh", "Y", "Rh", "Y", "Rh", "Y", "Rh", "Y", "Rh", "Y", "Rh", "Y", "Rh", "Y", "Rh", "Y", "Rh", "Y", "Rh", "Y", "Rh", "Y", "Rh", "Y", "Rh"], "cartesian_positions_angstrom": [[7.44, 11.136, -15.868], [4.427, 7.237, -15.59], [1.931, 2.773, -15.769], [4.667, 3.756, -15.728], [7.448, 8.182, -15.697], [4.612, 0.76, -15.54], [1.912, 9.109, -15.55], [7.741, 4.728, -15.675], [1.906, 5.904, -15.485], [7.42, 1.618, -15.541], [1.878, 12.07, -15.429], [4.66, 10.196, -15.316], [6.054, 5.963, -14.359], [0.618, 3.572, -13.812], [0.818, 8.536, -13.35], [3.084, 2.068, -13.308], [5.746, 1.084, -13.105], [6.448, 3.569, -13.414], [3.478, 7.592, -12.952], [7.61, 11.08, -13.142], [2.477, 10.365, -12.918], [6.507, 8.179, -13.054], [8.212, 1.564, -12.615], [4.979, 10.014, -12.381], [2.11, 4.615, -12.253], [1.66, 12.482, -11.951], [8.055, 5.997, -12.271], [4.621, 4.728, -12.002], [4.26, 12.227, -10.857], [6.559, 2.698, -10.605], [1.987, 2.716, -10.352], [2.244, 6.399, -10.208], [2.112, 9.457, -10.35], [6.12, 8.846, -10.111], [4.277, 2.03, -8.888], [4.104, 6.245, -8.358], [8.391, 6.268, -8.586], [8.247, 10.355, -8.934], [4.166, 10.343, -8.647], [0.038, 2.11, -8.69], [0.032, -0.064, -7.43], [8.326, 4.112, -7.263], [8.294, 8.437, -7.349], [4.192, 12.48, -7.312], [4.18, 4.027, -7.256], [4.136, 8.378, -7.11], [6.154, 5.667, -9.852], [6.285, -0.012, -5.962], [6.25, 4.138, -5.905], [6.27, 8.325, -5.886], [2.082, 12.459, -5.971], [2.094, 4.128, -5.907], [2.008, 8.327, -5.892], [6.231, 10.385, -4.323], [6.231, 2.077, -4.323], [6.231, 6.231, -4.323], [2.077, 10.385, -4.323], [2.077, 2.077, -4.323], [2.077, 6.231, -4.323], [0.0, 10.385, -2.726], [8.308, 2.077, -2.726], [8.308, 6.231, -2.726], [4.154, 10.385, -2.726], [4.154, 2.077, -2.726], [4.154, 6.231, -2.726], [0.0, 0.0, -1.363], [8.308, 4.154, -1.363], [8.308, 8.308, -1.363], [4.154, 12.462, -1.363], [4.154, 4.154, -1.363], [4.154, 8.308, -1.363], [6.231, 0.0, 0.0], [6.231, 4.154, 0.0], [6.231, 8.308, 0.0], [2.077, 12.462, 0.0], [2.077, 4.154, 0.0], [2.077, 8.308, 0.0], [6.231, 10.385, 1.597], [6.231, 2.077, 1.597], [6.231, 6.231, 1.597], [2.077, 10.385, 1.597], [2.077, 2.077, 1.597], [2.077, 6.231, 1.597], [0.0, 10.385, 3.195], [8.308, 2.077, 3.195], [8.308, 6.231, 3.195], [4.154, 10.385, 3.195], [4.154, 2.077, 3.195], [4.154, 6.231, 3.195], [0.0, 0.0, 4.557], [8.308, 4.154, 4.557], [8.308, 8.308, 4.557], [4.154, 12.462, 4.557], [4.154, 4.154, 4.557], [4.154, 8.308, 4.557], [6.248, -0.042, 5.946], [6.24, 4.185, 5.946], [6.249, 8.4, 5.907], [2.064, 12.416, 5.908], [2.08, 4.177, 5.899], [2.066, 8.271, 5.936], [2.082, 2.073, 7.418], [6.198, 2.059, 7.493], [6.341, 6.337, 7.471], [2.11, 6.188, 7.57], [2.053, 10.355, 7.534], [6.371, 10.393, 7.651], [4.16, 10.509, 9.096], [4.265, 6.351, 9.05], [0.041, 2.038, 9.133], [4.082, 2.092, 9.166], [0.016, 6.224, 9.2], [0.11, 10.269, 9.358], [3.649, 8.451, 10.325], [7.512, 4.09, 10.368], [3.156, 12.376, 10.353], [4.804, 4.404, 10.456], [0.442, 0.024, 10.654], [1.144, 8.194, 10.616], [6.069, 1.659, 11.4], [2.059, 2.967, 11.419], [6.917, 6.535, 11.883], [5.138, 8.731, 12.353], [7.16, 10.67, 12.417], [2.292, 12.563, 12.614], [3.523, 6.576, 12.974], [1.15, 5.33, 12.586], [4.862, 3.896, 12.794], [7.716, 3.7, 12.89], [0.154, 1.414, 13.221], [0.766, 7.792, 12.974], [4.846, 12.1, 13.286], [1.39, 10.121, 13.243], [3.758, 1.9, 13.426], [6.086, 5.164, 14.466], [3.504, 10.044, 15.046], [6.228, 1.923, 15.088], [6.218, 8.118, 15.15], [3.316, 3.986, 15.368], [0.525, 5.976, 15.281], [0.624, 12.082, 15.354], [6.127, 11.231, 15.303], [0.728, 2.749, 15.351], [0.574, 9.054, 15.44], [3.305, 0.677, 15.453], [3.31, 7.017, 15.604], [2.009, 8.099, 17.702], [4.804, 9.116, 17.563], [2.022, 1.81, 17.726], [4.765, 2.825, 17.618], [7.53, 10.115, 17.688], [2.07, 11.124, 17.605], [4.851, 6.002, 17.643], [7.562, 7.09, 17.63], [7.545, 3.881, 17.597], [1.978, 4.93, 17.68], [4.817, 12.188, 17.617], [7.544, 0.815, 17.567], [0.597, 6.038, 20.006], [3.366, 7.07, 20.026], [0.635, 12.137, 19.953], [3.454, 0.762, 20.041], [6.209, 8.114, 19.955], [0.642, 9.119, 20.148], [3.414, 3.97, 20.036], [6.196, 4.9, 20.024], [6.199, 1.805, 19.912], [0.611, 2.906, 20.017], [3.387, 10.154, 19.985], [6.198, 11.172, 20.051]]}}, {"contact_face": "(111)", "contact_strains_percent": [3.2, -0.7], "area_angstrom2": 103.5, "formula": "As55Ga24In24Rh30Y37", "electron_barrier_eV": -0.33, "hole_barrier_eV": 0.85, "interface_energy_J_per_m2": -0.3, "rough_electron_barriers_at_the_semiconductors_upper_and_lower_faces_from_the_field_in_its_middle_eV": [-0.46, -0.21], "k_mesh": [4, 2, 1], "largest_force_eV_per_angstrom": 0.09, "relaxation_settled": true, "thickest_mixed_layer_angstrom": 2.5, "contact_atoms": 67, "contact_atoms_over_3.6_angstrom_from_the_semiconductors": 32, "structure_from_the_learned_potential": {"lattice_angstrom": [[-8.308, 0.0, 0.0], [-4.154, -12.462, 0.0], [-4.517, -0.939, 38.369]], "species": ["Rh", "Rh", "Rh", "Rh", "Rh", "Y", "Y", "Y", "Y", "Y", "Rh", "Rh", "Rh", "Rh", "Rh", "As", "Y", "Y", "As", "As", "As", "Y", "As", "Y", "As", "Y", "Y", "In", "In", "In", "In", "As", "In", "As", "As", "As", "As", "As", "In", "Ga", "Ga", "Ga", "Ga", "Ga", "Ga", "As", "As", "As", "As", "As", "As", "In", "In", "In", "In", "In", "In", "As", "As", "As", "As", "As", "As", "Ga", "Ga", "Ga", "Ga", "Ga", "Ga", "As", "As", "As", "As", "As", "As", "In", "In", "In", "In", "In", "In", "As", "As", "As", "As", "As", "As", "Ga", "Ga", "Ga", "Ga", "Ga", "Ga", "As", "As", "As", "As", "As", "As", "In", "In", "In", "In", "In", "In", "As", "As", "As", "As", "As", "As", "Ga", "Ga", "Ga", "Ga", "Ga", "Ga", "As", "As", "Y", "Y", "As", "As", "As", "As", "Y", "Y", "Y", "Y", "As", "Rh", "Rh", "Rh", "Rh", "Rh", "Y", "Y", "Y", "Y", "Y", "Rh", "Rh", "Rh", "Rh", "Rh", "Y", "Y", "Y", "Y", "Y", "Rh", "Rh", "Rh", "Rh", "Rh", "Y", "Y", "Y", "Y", "Y", "Rh", "Rh", "Rh", "Rh", "Rh", "Y", "Y", "Y", "Y", "Y"], "cartesian_positions_angstrom": [[-3.707, -8.118, -16.296], [-7.63, -0.669, -16.113], [-7.786, -5.764, -16.101], [-7.721, -10.615, -16.057], [-3.489, -3.181, -15.886], [-4.822, -0.646, -15.131], [-9.48, -8.136, -15.08], [-5.05, -5.727, -15.024], [-4.862, -10.488, -15.087], [-8.938, -3.351, -14.88], [-6.656, -8.076, -14.471], [-2.155, -5.565, -14.072], [-1.724, -0.618, -14.189], [-6.191, -2.921, -14.123], [-10.538, -10.995, -14.044], [-7.608, -0.859, -13.664], [-7.754, -10.445, -13.196], [-3.575, -3.047, -13.002], [-5.414, -8.84, -12.501], [-10.133, -9.063, -12.328], [-5.679, -4.808, -12.313], [-7.854, -6.681, -12.409], [-1.389, -4.442, -11.796], [-3.479, -6.704, -11.86], [-2.658, -0.383, -11.96], [-4.185, -11.343, -11.74], [-7.286, -2.776, -11.254], [-5.448, -0.346, -11.796], [-10.039, -10.497, -10.035], [-2.208, -2.11, -9.9], [-6.431, -9.655, -10.079], [-7.74, -7.404, -9.484], [-6.263, -5.138, -9.417], [-3.862, -6.278, -8.812], [-4.561, -2.264, -8.843], [-4.119, -10.327, -8.787], [-8.209, -1.811, -8.735], [-8.141, -10.665, -8.364], [-9.617, -5.516, -9.189], [-8.167, -8.472, -7.25], [-8.401, -3.902, -7.388], [-4.019, -8.265, -7.348], [-4.144, -4.145, -7.292], [-4.212, -0.358, -7.261], [-0.071, 0.115, -7.278], [-10.28, -8.294, -5.958], [-2.1, -4.118, -5.897], [-6.092, -8.301, -5.938], [-6.298, -4.186, -5.998], [-6.285, -0.005, -5.931], [-2.126, -0.027, -5.917], [-10.385, -10.385, -4.323], [-2.077, -6.231, -4.323], [-6.231, -10.385, -4.323], [-6.231, -6.231, -4.323], [-6.231, -2.077, -4.323], [-2.077, -2.077, -4.323], [-8.308, -10.385, -2.726], [-8.308, -6.231, -2.726], [-4.154, -10.385, -2.726], [-4.154, -6.231, -2.726], [-4.154, -2.077, -2.726], [-8.308, -2.077, -2.726], [-8.308, -8.308, -1.363], [-8.308, -4.154, -1.363], [-4.154, -8.308, -1.363], [-4.154, -4.154, -1.363], [-4.154, 0.0, -1.363], [0.0, 0.0, -1.363], [-10.385, -8.308, 0.0], [-2.077, -4.154, 0.0], [-6.231, -8.308, 0.0], [-6.231, -4.154, 0.0], [-6.231, 0.0, 0.0], [-2.077, 0.0, 0.0], [-10.385, -10.385, 1.597], [-2.077, -6.231, 1.597], [-6.231, -10.385, 1.597], [-6.231, -6.231, 1.597], [-6.231, -2.077, 1.597], [-2.077, -2.077, 1.597], [-8.308, -10.385, 3.195], [-8.308, -6.231, 3.195], [-4.154, -10.385, 3.195], [-4.154, -6.231, 3.195], [-4.154, -2.077, 3.195], [-8.308, -2.077, 3.195], [-8.308, -8.308, 4.557], [-8.308, -4.154, 4.557], [-4.154, -8.308, 4.557], [-4.154, -4.154, 4.557], [-4.154, 0.0, 4.557], [0.0, 0.0, 4.557], [-10.388, -8.343, 5.926], [-2.071, -4.152, 5.946], [-6.23, -8.31, 5.943], [-6.24, -4.162, 5.974], [-6.24, -0.012, 5.943], [-2.066, 0.025, 5.937], [-10.42, -10.402, 7.526], [-10.418, -6.27, 7.505], [-6.214, -10.372, 7.538], [-6.227, -6.258, 7.545], [-6.247, -2.066, 7.547], [-2.034, -2.043, 7.53], [-4.143, -2.047, 9.118], [-4.16, -6.289, 9.178], [-8.32, -10.517, 9.156], [-4.15, -10.273, 9.225], [-8.307, -6.36, 9.17], [-8.263, -2.004, 9.26], [-9.712, -4.16, 9.642], [-4.102, -4.143, 10.432], [-8.401, -8.478, 10.444], [-4.193, -12.344, 10.494], [-4.133, -0.062, 10.573], [-4.135, -8.271, 10.681], [-5.943, -4.121, 12.11], [-2.163, -4.178, 12.112], [-8.109, -6.063, 12.071], [-8.234, -2.358, 12.284], [-2.084, -0.033, 12.195], [-10.366, -8.271, 12.292], [-6.02, -0.09, 12.262], [-5.995, -8.205, 12.398], [-4.034, -2.045, 13.156], [-3.994, -6.19, 13.186], [-8.208, -9.905, 13.17], [-4.051, -11.135, 13.403], [-8.095, -4.541, 14.46], [-9.524, -6.787, 14.386], [-1.236, -1.264, 14.479], [-5.544, -4.133, 14.634], [-9.594, -11.697, 14.612], [-5.424, -9.218, 14.622], [-6.778, -1.568, 15.44], [-6.688, -6.878, 15.384], [-2.469, -4.042, 15.41], [-10.881, -8.993, 15.416], [-6.789, -11.717, 15.509], [-3.995, -1.725, 16.31], [-3.931, -6.519, 16.29], [-8.146, -9.229, 16.295], [-3.977, -11.525, 16.38], [-7.973, -3.88, 16.749], [-1.173, -1.589, 17.449], [-9.536, -11.587, 17.44], [-5.331, -9.145, 17.459], [-9.436, -6.531, 17.337], [-5.272, -4.15, 17.458], [-6.739, -11.605, 18.387], [-10.888, -9.056, 18.293], [-6.709, -6.614, 18.352], [-2.468, -4.097, 18.368], [-6.72, -1.625, 18.424], [-8.045, -4.097, 19.51], [-3.929, -1.644, 19.317], [-3.939, -11.632, 19.38], [-8.133, -9.067, 19.28], [-3.939, -6.586, 19.332], [-1.163, -1.618, 20.382], [-9.474, -11.604, 20.36], [-5.409, -9.105, 20.345], [-9.502, -6.597, 20.326], [-5.253, -4.117, 20.472], [-6.731, -6.574, 21.334], [-2.512, -4.142, 21.347], [-6.591, -1.63, 21.372], [-6.708, -11.607, 21.278], [-10.968, -9.093, 21.188]]}, "structure_relaxed_in_r2scan": {"lattice_angstrom": [[-8.308, 0.0, 0.0], [-4.154, -12.462, 0.0], [-4.522, -0.92, 38.376]], "species": ["Rh", "Rh", "Rh", "Rh", "Rh", "Y", "Y", "Y", "Y", "Y", "Rh", "Rh", "Rh", "Rh", "Rh", "As", "Y", "Y", "As", "As", "As", "Y", "As", "Y", "As", "Y", "Y", "In", "In", "In", "In", "As", "In", "As", "As", "As", "As", "As", "In", "Ga", "Ga", "Ga", "Ga", "Ga", "Ga", "As", "As", "As", "As", "As", "As", "In", "In", "In", "In", "In", "In", "As", "As", "As", "As", "As", "As", "Ga", "Ga", "Ga", "Ga", "Ga", "Ga", "As", "As", "As", "As", "As", "As", "In", "In", "In", "In", "In", "In", "As", "As", "As", "As", "As", "As", "Ga", "Ga", "Ga", "Ga", "Ga", "Ga", "As", "As", "As", "As", "As", "As", "In", "In", "In", "In", "In", "In", "As", "As", "As", "As", "As", "As", "Ga", "Ga", "Ga", "Ga", "Ga", "Ga", "As", "As", "Y", "Y", "As", "As", "As", "As", "Y", "Y", "Y", "Y", "As", "Rh", "Rh", "Rh", "Rh", "Rh", "Y", "Y", "Y", "Y", "Y", "Rh", "Rh", "Rh", "Rh", "Rh", "Y", "Y", "Y", "Y", "Y", "Rh", "Rh", "Rh", "Rh", "Rh", "Y", "Y", "Y", "Y", "Y", "Rh", "Rh", "Rh", "Rh", "Rh", "Y", "Y", "Y", "Y", "Y"], "cartesian_positions_angstrom": [[-3.731, -8.123, -16.304], [-7.606, -0.702, -16.081], [-7.804, -5.774, -16.157], [-7.727, -10.619, -16.07], [-3.483, -3.218, -15.91], [-4.813, -0.666, -15.141], [-9.515, -8.144, -15.063], [-5.073, -5.736, -15.045], [-4.887, -10.475, -15.087], [-8.922, -3.38, -14.891], [-6.718, -8.023, -14.497], [-2.178, -5.545, -14.074], [-1.675, -0.652, -14.206], [-6.185, -2.928, -14.149], [-10.534, -11.053, -14.025], [-7.599, -0.902, -13.614], [-7.752, -10.464, -13.233], [-3.553, -3.049, -13.018], [-5.438, -8.841, -12.549], [-10.094, -9.108, -12.315], [-5.685, -4.808, -12.342], [-7.87, -6.693, -12.404], [-1.391, -4.45, -11.784], [-3.468, -6.725, -11.898], [-2.649, -0.368, -11.968], [-4.136, -11.302, -11.782], [-7.272, -2.793, -11.237], [-5.425, -0.369, -11.775], [-10.06, -10.557, -10.006], [-2.206, -2.106, -9.911], [-6.437, -9.659, -10.115], [-7.785, -7.411, -9.456], [-6.309, -5.138, -9.422], [-3.894, -6.267, -8.816], [-4.563, -2.263, -8.817], [-4.143, -10.3, -8.753], [-8.199, -1.799, -8.716], [-8.126, -10.669, -8.367], [-9.642, -5.496, -9.184], [-8.17, -8.483, -7.251], [-8.412, -3.886, -7.401], [-4.029, -8.247, -7.356], [-4.141, -4.159, -7.288], [-4.204, -0.355, -7.266], [-0.09, 0.138, -7.288], [-10.289, -8.296, -5.946], [-2.097, -4.122, -5.876], [-6.095, -8.301, -5.922], [-6.307, -4.176, -5.982], [-6.288, -0.002, -5.926], [-2.127, -0.024, -5.898], [-10.385, -10.385, -4.323], [-2.077, -6.231, -4.323], [-6.231, -10.385, -4.323], [-6.231, -6.231, -4.323], [-6.231, -2.077, -4.323], [-2.077, -2.077, -4.323], [-8.308, -10.385, -2.726], [-8.308, -6.231, -2.726], [-4.154, -10.385, -2.726], [-4.154, -6.231, -2.726], [-4.154, -2.077, -2.726], [-8.308, -2.077, -2.726], [-8.308, -8.308, -1.363], [-8.308, -4.154, -1.363], [-4.154, -8.308, -1.363], [-4.154, -4.154, -1.363], [-4.154, 0.0, -1.363], [0.0, 0.0, -1.363], [-10.385, -8.308, 0.0], [-2.077, -4.154, 0.0], [-6.231, -8.308, 0.0], [-6.231, -4.154, 0.0], [-6.231, 0.0, 0.0], [-2.077, 0.0, 0.0], [-10.385, -10.385, 1.597], [-2.077, -6.231, 1.597], [-6.231, -10.385, 1.597], [-6.231, -6.231, 1.597], [-6.231, -2.077, 1.597], [-2.077, -2.077, 1.597], [-8.308, -10.385, 3.195], [-8.308, -6.231, 3.195], [-4.154, -10.385, 3.195], [-4.154, -6.231, 3.195], [-4.154, -2.077, 3.195], [-8.308, -2.077, 3.195], [-8.308, -8.308, 4.557], [-8.308, -4.154, 4.557], [-4.154, -8.308, 4.557], [-4.154, -4.154, 4.557], [-4.154, 0.0, 4.557], [0.0, 0.0, 4.557], [-10.386, -8.337, 5.921], [-2.074, -4.146, 5.922], [-6.229, -8.308, 5.928], [-6.238, -4.154, 5.952], [-6.241, -0.009, 5.93], [-2.064, 0.025, 5.926], [-10.402, -10.405, 7.544], [-10.427, -6.262, 7.517], [-6.193, -10.369, 7.552], [-6.227, -6.249, 7.551], [-6.256, -2.066, 7.561], [-2.032, -2.038, 7.543], [-4.146, -2.053, 9.107], [-4.167, -6.27, 9.18], [-8.292, -10.546, 9.137], [-4.132, -10.257, 9.22], [-8.312, -6.384, 9.143], [-8.27, -1.974, 9.254], [-9.68, -4.161, 9.568], [-4.137, -4.128, 10.438], [-8.354, -8.497, 10.419], [-4.136, -12.334, 10.507], [-4.12, -0.08, 10.59], [-4.128, -8.259, 10.701], [-5.971, -4.132, 12.077], [-2.202, -4.168, 12.005], [-8.132, -6.071, 12.074], [-8.275, -2.398, 12.374], [-2.067, -0.032, 12.202], [-10.359, -8.302, 12.245], [-6.031, -0.12, 12.251], [-5.975, -8.2, 12.423], [-4.048, -2.037, 13.154], [-3.948, -6.185, 13.188], [-8.232, -9.884, 13.181], [-4.048, -11.111, 13.39], [-8.217, -4.731, 14.534], [-9.508, -6.981, 14.318], [-1.21, -1.206, 14.48], [-5.64, -4.143, 14.57], [-9.606, -11.709, 14.582], [-5.397, -9.248, 14.626], [-6.754, -1.551, 15.444], [-6.61, -6.916, 15.365], [-2.517, -3.983, 15.387], [-10.884, -9.004, 15.45], [-6.798, -11.697, 15.502], [-3.985, -1.698, 16.321], [-3.901, -6.491, 16.28], [-8.127, -9.215, 16.316], [-3.967, -11.517, 16.402], [-7.984, -3.783, 16.713], [-1.183, -1.56, 17.454], [-9.526, -11.585, 17.447], [-5.316, -9.156, 17.488], [-9.387, -6.469, 17.283], [-5.288, -4.147, 17.43], [-6.738, -11.582, 18.413], [-10.865, -9.052, 18.305], [-6.693, -6.63, 18.344], [-2.481, -4.078, 18.358], [-6.709, -1.606, 18.448], [-8.049, -4.079, 19.484], [-3.934, -1.643, 19.323], [-3.939, -11.637, 19.409], [-8.135, -9.059, 19.288], [-3.92, -6.566, 19.301], [-1.168, -1.611, 20.386], [-9.471, -11.595, 20.352], [-5.418, -9.101, 20.348], [-9.5, -6.582, 20.283], [-5.261, -4.127, 20.442], [-6.745, -6.581, 21.313], [-2.519, -4.132, 21.336], [-6.587, -1.63, 21.386], [-6.724, -11.6, 21.303], [-10.988, -9.076, 21.177]]}}, {"contact_face": "(100)", "contact_strains_percent": [-3.9, -3.9], "area_angstrom2": 86.3, "formula": "As45Ga20In20Rh32Y38", "electron_barrier_eV": -0.26, "hole_barrier_eV": 0.78, "interface_energy_J_per_m2": -0.33, "rough_electron_barriers_at_the_semiconductors_upper_and_lower_faces_from_the_field_in_its_middle_eV": [-0.38, -0.14], "k_mesh": [4, 4, 1], "largest_force_eV_per_angstrom": 0.085, "relaxation_settled": true, "thickest_mixed_layer_angstrom": 4.8, "contact_atoms": 70, "contact_atoms_over_3.6_angstrom_from_the_semiconductors": 36, "structure_from_the_learned_potential": {"lattice_angstrom": [[4.154, 8.308, 0.0], [-8.308, 4.154, 0.0], [0.049, -2.93, 41.215]], "species": ["Rh", "Rh", "Rh", "Rh", "Rh", "Rh", "Rh", "Rh", "As", "As", "Y", "Y", "Y", "Y", "Y", "Y", "As", "As", "As", "In", "Y", "In", "In", "In", "In", "Y", "As", "As", "As", "As", "As", "Ga", "Ga", "Ga", "Ga", "Ga", "As", "As", "As", "As", "As", "In", "In", "In", "In", "In", "As", "As", "As", "As", "As", "Ga", "Ga", "Ga", "Ga", "Ga", "As", "As", "As", "As", "As", "In", "In", "In", "In", "In", "As", "As", "As", "As", "As", "Ga", "Ga", "Ga", "Ga", "Ga", "As", "As", "As", "As", "As", "In", "In", "In", "In", "In", "As", "As", "As", "As", "As", "Y", "Ga", "Ga", "Ga", "Ga", "As", "As", "As", "Y", "Y", "As", "Y", "Y", "Y", "As", "Ga", "Rh", "Rh", "Rh", "Rh", "Rh", "Rh", "Rh", "Rh", "Y", "Y", "Y", "Y", "Y", "Y", "Y", "Y", "Rh", "Rh", "Rh", "Rh", "Rh", "Rh", "Rh", "Rh", "Y", "Y", "Y", "Y", "Y", "Y", "Y", "Y", "Rh", "Rh", "Rh", "Rh", "Rh", "Rh", "Rh", "Rh", "Y", "Y", "Y", "Y", "Y", "Y", "Y", "Y"], "cartesian_positions_angstrom": [[-4.978, 7.411, -15.867], [-2.863, 11.573, -15.816], [1.233, 9.436, -15.752], [2.339, 6.362, -15.582], [-0.814, 5.333, -15.536], [-1.869, 8.48, -15.547], [0.218, 2.155, -15.656], [-3.987, 4.246, -15.625], [-5.975, 5.396, -14.524], [-3.978, 9.408, -14.302], [0.293, 7.495, -13.927], [-1.933, 3.093, -14.091], [3.732, 8.269, -13.769], [1.529, 4.055, -13.804], [-3.247, 6.51, -13.804], [-1.201, 10.732, -13.725], [-0.98, 5.26, -12.585], [1.411, 9.49, -12.124], [-2.703, 12.078, -11.57], [1.216, 5.482, -10.955], [-4.13, 9.45, -11.449], [-2.164, 7.089, -10.334], [-6.264, 6.425, -10.578], [-1.757, 10.152, -9.873], [-2.217, 3.487, -10.415], [2.244, 8.314, -9.636], [-4.22, 6.248, -8.808], [-0.073, 6.347, -8.767], [-0.05, 2.116, -8.866], [-4.22, 10.345, -8.654], [-3.808, 2.051, -8.49], [-4.08, 4.229, -7.293], [-4.29, 8.258, -7.314], [0.153, 0.055, -7.315], [-0.043, 4.149, -7.379], [-0.025, 8.327, -7.128], [-6.154, 4.165, -5.932], [1.993, 4.152, -5.938], [2.159, 8.294, -5.933], [-2.045, 4.18, -5.931], [-2.164, 8.29, -5.928], [-2.077, 10.385, -4.323], [-6.231, 6.231, -4.323], [2.077, 6.231, -4.323], [-2.077, 2.077, -4.323], [-2.077, 6.231, -4.323], [-4.154, 2.077, -2.726], [-4.154, 6.231, -2.726], [-4.154, 10.385, -2.726], [0.0, 2.077, -2.726], [0.0, 6.231, -2.726], [-4.154, 4.154, -1.363], [-4.154, 8.308, -1.363], [0.0, 0.0, -1.363], [0.0, 4.154, -1.363], [0.0, 8.308, -1.363], [-6.231, 4.154, 0.0], [2.077, 4.154, 0.0], [2.077, 8.308, 0.0], [-2.077, 4.154, 0.0], [-2.077, 8.308, 0.0], [-2.077, 10.385, 1.597], [-6.231, 6.231, 1.597], [2.077, 6.231, 1.597], [-2.077, 2.077, 1.597], [-2.077, 6.231, 1.597], [-4.154, 2.077, 3.195], [-4.154, 6.231, 3.195], [-4.154, 10.385, 3.195], [0.0, 2.077, 3.195], [0.0, 6.231, 3.195], [-4.154, 4.154, 4.557], [-4.154, 8.308, 4.557], [0.0, 0.0, 4.557], [0.0, 4.154, 4.557], [0.0, 8.308, 4.557], [-6.234, 4.165, 5.99], [2.085, 4.228, 5.912], [2.074, 8.354, 5.946], [-2.074, 4.086, 5.932], [-2.084, 8.196, 5.91], [-2.086, 10.244, 7.452], [2.106, 6.296, 7.523], [-2.206, 6.121, 7.525], [-6.213, 6.371, 7.509], [-2.062, 2.071, 7.622], [-0.062, 6.26, 9.042], [-4.184, 2.202, 9.221], [-4.153, 10.48, 9.169], [-4.181, 6.048, 9.265], [0.05, 2.047, 9.268], [-6.264, 4.077, 9.925], [-4.164, 8.288, 10.202], [-0.015, 8.354, 10.322], [0.093, 4.275, 10.433], [2.317, 8.233, 11.288], [-6.122, 8.205, 11.882], [-2.198, 8.513, 11.854], [-1.687, 4.26, 12.316], [0.183, 1.874, 12.338], [-3.862, 2.302, 12.575], [-6.131, 4.055, 12.678], [-4.297, 10.196, 12.888], [-3.941, 6.219, 12.717], [-0.264, 6.884, 12.976], [2.267, 8.432, 13.778], [0.411, 4.201, 14.25], [-2.581, 8.347, 14.503], [-5.548, 7.855, 14.463], [-3.71, 12.202, 14.639], [-1.818, 5.273, 14.813], [-1.159, 2.37, 14.736], [1.383, 6.398, 15.066], [-4.931, 4.454, 14.847], [0.295, 9.357, 14.968], [-1.889, 10.674, 16.317], [-0.796, 7.515, 16.605], [2.435, 8.605, 16.75], [-4.876, 9.591, 16.539], [-3.833, 6.559, 16.424], [-2.919, 3.379, 16.575], [0.207, 4.466, 16.987], [-6.972, 5.724, 16.332], [-4.977, 4.481, 18.244], [0.232, 9.641, 18.359], [-0.783, 2.366, 18.484], [-3.824, 11.745, 18.335], [-2.856, 8.62, 18.363], [-1.87, 5.499, 18.447], [1.335, 6.534, 18.457], [-5.934, 7.57, 18.414], [-1.813, 10.711, 20.039], [-0.783, 7.589, 20.166], [2.353, 8.612, 20.196], [-4.905, 9.655, 20.154], [-3.901, 6.532, 20.117], [-2.887, 3.424, 20.162], [0.266, 4.459, 20.304], [-6.985, 5.496, 20.117], [-4.929, 4.478, 21.942], [0.269, 9.659, 21.928], [-0.781, 2.379, 21.951], [-3.886, 11.744, 21.937], [-2.854, 8.609, 21.925], [-1.828, 5.493, 21.962], [1.307, 6.54, 21.948], [-5.963, 7.566, 21.971], [-1.809, 10.698, 23.589], [-0.76, 7.565, 23.737], [2.343, 8.629, 23.709], [-4.946, 9.656, 23.733], [-3.878, 6.553, 23.685], [-2.809, 3.412, 23.777], [0.252, 4.449, 23.803], [-7.046, 5.533, 23.76]]}, "structure_relaxed_in_r2scan": {"lattice_angstrom": [[4.154, 8.308, 0.0], [-8.308, 4.154, 0.0], [0.014, -2.924, 41.286]], "species": ["Rh", "Rh", "Rh", "Rh", "Rh", "Rh", "Rh", "Rh", "As", "As", "Y", "Y", "Y", "Y", "Y", "Y", "As", "As", "As", "In", "Y", "In", "In", "In", "In", "Y", "As", "As", "As", "As", "As", "Ga", "Ga", "Ga", "Ga", "Ga", "As", "As", "As", "As", "As", "In", "In", "In", "In", "In", "As", "As", "As", "As", "As", "Ga", "Ga", "Ga", "Ga", "Ga", "As", "As", "As", "As", "As", "In", "In", "In", "In", "In", "As", "As", "As", "As", "As", "Ga", "Ga", "Ga", "Ga", "Ga", "As", "As", "As", "As", "As", "In", "In", "In", "In", "In", "As", "As", "As", "As", "As", "Y", "Ga", "Ga", "Ga", "Ga", "As", "As", "As", "Y", "Y", "As", "Y", "Y", "Y", "As", "Ga", "Rh", "Rh", "Rh", "Rh", "Rh", "Rh", "Rh", "Rh", "Y", "Y", "Y", "Y", "Y", "Y", "Y", "Y", "Rh", "Rh", "Rh", "Rh", "Rh", "Rh", "Rh", "Rh", "Y", "Y", "Y", "Y", "Y", "Y", "Y", "Y", "Rh", "Rh", "Rh", "Rh", "Rh", "Rh", "Rh", "Rh", "Y", "Y", "Y", "Y", "Y", "Y", "Y", "Y"], "cartesian_positions_angstrom": [[-4.945, 7.385, -15.9], [-2.829, 11.588, -15.774], [1.26, 9.423, -15.792], [2.407, 6.344, -15.556], [-0.761, 5.312, -15.519], [-1.872, 8.494, -15.526], [0.278, 2.124, -15.651], [-3.985, 4.248, -15.626], [-5.938, 5.388, -14.496], [-3.948, 9.401, -14.283], [0.333, 7.514, -13.955], [-1.925, 3.054, -14.121], [3.78, 8.246, -13.698], [1.574, 4.021, -13.815], [-3.233, 6.488, -13.772], [-1.231, 10.757, -13.639], [-0.886, 5.232, -12.708], [1.379, 9.508, -12.124], [-2.7, 12.106, -11.5], [1.208, 5.531, -10.974], [-4.144, 9.341, -11.427], [-2.24, 7.005, -10.469], [-6.244, 6.416, -10.586], [-1.769, 10.096, -9.881], [-2.23, 3.521, -10.389], [2.236, 8.328, -9.671], [-4.228, 6.266, -8.733], [-0.124, 6.352, -8.786], [-0.046, 2.116, -8.839], [-4.247, 10.359, -8.629], [-3.827, 2.072, -8.472], [-4.093, 4.249, -7.275], [-4.309, 8.276, -7.289], [0.148, 0.035, -7.305], [-0.061, 4.163, -7.396], [-0.023, 8.332, -7.141], [-6.164, 4.157, -5.91], [1.962, 4.161, -5.92], [2.152, 8.298, -5.92], [-2.047, 4.18, -5.913], [-2.168, 8.296, -5.92], [-2.077, 10.385, -4.323], [-6.231, 6.231, -4.323], [2.077, 6.231, -4.323], [-2.077, 2.077, -4.323], [-2.077, 6.231, -4.323], [-4.154, 2.077, -2.726], [-4.154, 6.231, -2.726], [-4.154, 10.385, -2.726], [0.0, 2.077, -2.726], [0.0, 6.231, -2.726], [-4.154, 4.154, -1.363], [-4.154, 8.308, -1.363], [0.0, 0.0, -1.363], [0.0, 4.154, -1.363], [0.0, 8.308, -1.363], [-6.231, 4.154, 0.0], [2.077, 4.154, 0.0], [2.077, 8.308, 0.0], [-2.077, 4.154, 0.0], [-2.077, 8.308, 0.0], [-2.077, 10.385, 1.597], [-6.231, 6.231, 1.597], [2.077, 6.231, 1.597], [-2.077, 2.077, 1.597], [-2.077, 6.231, 1.597], [-4.154, 2.077, 3.195], [-4.154, 6.231, 3.195], [-4.154, 10.385, 3.195], [0.0, 2.077, 3.195], [0.0, 6.231, 3.195], [-4.154, 4.154, 4.557], [-4.154, 8.308, 4.557], [0.0, 0.0, 4.557], [0.0, 4.154, 4.557], [0.0, 8.308, 4.557], [-6.231, 4.164, 5.967], [2.086, 4.226, 5.898], [2.075, 8.362, 5.928], [-2.074, 4.081, 5.915], [-2.083, 8.194, 5.887], [-2.076, 10.239, 7.436], [2.111, 6.298, 7.513], [-2.193, 6.119, 7.519], [-6.214, 6.366, 7.507], [-2.058, 2.074, 7.629], [-0.056, 6.276, 9.011], [-4.181, 2.202, 9.19], [-4.139, 10.459, 9.13], [-4.179, 6.045, 9.233], [0.053, 2.061, 9.241], [-6.266, 4.061, 9.921], [-4.165, 8.284, 10.187], [-0.04, 8.364, 10.32], [0.112, 4.29, 10.407], [2.312, 8.206, 11.24], [-6.128, 8.247, 11.835], [-2.208, 8.529, 11.811], [-1.652, 4.251, 12.279], [0.188, 1.876, 12.322], [-3.871, 2.307, 12.582], [-6.12, 4.07, 12.649], [-4.293, 10.217, 12.887], [-3.95, 6.212, 12.699], [-0.278, 6.916, 12.976], [2.277, 8.457, 13.747], [0.398, 4.211, 14.214], [-2.578, 8.381, 14.482], [-5.57, 7.844, 14.402], [-3.685, 12.255, 14.598], [-1.853, 5.248, 14.739], [-1.156, 2.381, 14.736], [1.398, 6.429, 15.025], [-4.937, 4.442, 14.817], [0.308, 9.368, 14.946], [-1.91, 10.669, 16.295], [-0.798, 7.519, 16.577], [2.448, 8.614, 16.733], [-4.908, 9.568, 16.521], [-3.834, 6.565, 16.411], [-2.931, 3.377, 16.592], [0.192, 4.477, 16.981], [-6.965, 5.737, 16.324], [-4.971, 4.488, 18.265], [0.234, 9.635, 18.362], [-0.788, 2.372, 18.502], [-3.837, 11.737, 18.334], [-2.857, 8.614, 18.367], [-1.872, 5.506, 18.461], [1.333, 6.552, 18.455], [-5.945, 7.573, 18.433], [-1.817, 10.706, 20.034], [-0.784, 7.59, 20.184], [2.348, 8.611, 20.226], [-4.908, 9.652, 20.174], [-3.901, 6.534, 20.126], [-2.889, 3.42, 20.198], [0.265, 4.46, 20.335], [-6.992, 5.493, 20.136], [-4.93, 4.477, 21.974], [0.258, 9.662, 21.964], [-0.784, 2.378, 21.979], [-3.876, 11.738, 21.959], [-2.856, 8.606, 21.959], [-1.837, 5.499, 21.998], [1.305, 6.539, 21.998], [-5.956, 7.561, 21.996], [-1.811, 10.694, 23.626], [-0.767, 7.569, 23.819], [2.346, 8.626, 23.759], [-4.942, 9.651, 23.815], [-3.886, 6.548, 23.727], [-2.815, 3.404, 23.852], [0.248, 4.443, 23.853], [-7.043, 5.525, 23.817]]}}], "notes_on_the_results": {"notes": ["in cells 1, 2, 3 and 4 the two interfaces together are rich in the semiconductor's anions, as the search could choose among a face's endings and add atoms; a real contact with fewer to draw on could have another barrier", "at electron barriers under 0.17 eV the Fermi level is inside r²SCAN's own conduction band, whose electrons may hold the barrier up", "in all of its cells the two crystals have mixed, so the interface isn't abrupt: the barrier there is that of the mixed layer found, and not of the contact's own crystal and face, and the interface energy includes the heat of that reaction, as far as this thin cell and short search let it go", "the search could add or remove atoms at the chemical potentials given, as if from a reservoir, and the interface energy includes what that gained; had the two crystals been their only source, with pure elements left over or the alloy's proportions shifted, the same cells would give 0.28 J/m², or less if those elements reacted in turn", "along (001) this ordered alloy is a stack of pure planes, and the search tried only three of each face's four endings, so which parent compound's layer meets the contact, and a surplus of up to a plane, may come from that limit or from only a slight preference", "the calculated gap is 0.2 to 0.4 eV narrower than the measured one"]}, "run_times": ["structure search with the learned potential PET-MAD, 5 runs (144 to 170 atoms): 420 to 812 s each on 16 vCPUs (AMD EPYC, Intel Xeon).", "r²SCAN relaxation in our DFT code, 3 runs (168 to 170 atoms): 209 to 272 s each on 60 vCPUs (Intel Xeon).", "r²SCAN single point in our DFT code (168 atoms): 355 s on 60 vCPUs (AMD EPYC).", "r²SCAN single point in our DFT code, 3 runs (155 to 170 atoms): 103 to 207 s each on 60 vCPUs (AMD EPYC).", "r²SCAN relaxation in our DFT code (155 atoms): 217 s on 16 vCPUs (AMD EPYC)."]}